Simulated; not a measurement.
{"formula": "CuAg4Ga2", "space_group": "Cmmm", "property": "Bader charges", "method": {"name": "r²SCAN, with Bader's analysis of the density", "program": "our DFT code", "known_error": "In our tests on over 100 crystals, our DFT code's and VASP's mean charges of an element differed by 0.01 e in the median, and by about 0.3 e at most, in perchlorates, where our DFT code's match a calculation with all the electrons."}, "notes": ["A Bader charge is not an oxidation state: in a salt it's usually smaller, and in an alloy it also counts how the atoms share the space.", "Our own script averages the atoms' charges, and gives any maximum of the density on a bond between two like atoms of a non-metal or metalloid to those atoms.", "Electrons between the atoms, as in an electride, count as an atom's unless the density has a maximum there."], "values": {"mean_charges_e": {"Cu": -0.1, "Ag": -0.1, "Ga": 0.26}, "mean_basin_volumes_Å3": {"Cu": 13.2, "Ag": 18.9, "Ga": 14.7}}, "structure": {"cell": {"a": 7.349, "b": 7.689, "c": 4.177}, "sites": [["Cu", "2a", 0, 0, 0], ["Ag", "4e", 0.25, 0.25, 0], ["Ag", "4h", 0.3113, 0, 0.5], ["Ga", "4j", 0, 0.1942, 0.5]], "relaxed_in": "r²SCAN", "starting_structure": "a calculated one from the Alexandria database"}, "ground_state": {"method": "r²SCAN", "program": "our DFT code", "energy_above_hull_meV_per_atom": 89, "magnetic_order": "none"}, "run_times": {"this_property": ["Our DFT code, r²SCAN single point with Bader charges (7 atoms, 800 k-points): 35 s on 4 vCPUs (AMD EPYC)."]}}